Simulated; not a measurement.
{"formula": "Na2Ti3O7", "space_group": "P2_1/m", "property": "the electronic and static permittivities, Born charges and optical vibrations at Γ", "method": {"name": "the dielectric response, starting from the crystal as relaxed in r²SCAN+D3", "program": "our DFT code", "run_in": "r²SCAN+D3", "as_run": ["Our DFT code calculated the response to a field and the vibrations at Γ by perturbation theory in r²SCAN+D3, for the relaxed crystal."], "by_quantity": ["birefringence: r²SCAN+D3, of the electrons alone, at long wavelengths; in size", "refractive index: r²SCAN+D3, of the electrons alone, at long wavelengths"], "in_general": "Perturbation theory gives the electronic permittivity and, except in most magnets, the Born charges. Where it can't take the ground state's functional, another stands in. Harmonic vibrations give the ions' part. Against measurements, r²SCAN's electronic permittivity was typically 5% off (HSE06's 2%), at worst 31% high or 66% low, and the top frequency 3%. Across 120 crystals, r²SCAN's static permittivity was typically 4% off below 20, and 21% above. Our DFT code gives the electrons' response and force constants. A repeat uses VASP. Our own scripts take slopes where runs give only forces or Berry phases, impose symmetry and sum rules, find the modes, and apply Gonze and Lee's formulas."}, "notes": ["Our DFT code calculated the response to a field and the vibrations at Γ by perturbation theory in r²SCAN+D3, for the relaxed crystal."], "structure": {"cell": {"a": 8.493, "b": 3.777, "c": 9.093, "beta": 101.81}, "sites": [["Na", "2e", -0.0016, 0.25, 0.1586], ["Na", "2e", 0.1828, 0.25, 0.5851], ["Ti", "2e", 0.5304, 0.25, 0.2803], ["Ti", "2e", 0.6482, 0.25, 0.9857], ["Ti", "2e", 0.7514, 0.25, 0.6771], ["O", "2e", 0.3014, 0.25, 0.3162], ["O", "2e", 0.4143, 0.25, 0.0431], ["O", "2e", 0.5155, 0.25, 0.7536], ["O", "2e", 0.649, 0.25, 0.4637], ["O", "2e", 0.7201, 0.25, 0.1891], ["O", "2e", 0.8279, 0.25, 0.9098], ["O", "2e", 0.947, 0.25, 0.6532]], "relaxed_in": "r²SCAN+D3", "starting_structure": "a measured one from the Crystallography Open Database"}, "values": {"electronic_permittivity": 4.2, "static_permittivity": 24.0, "refractive_index": 2.048, "birefringence": 0.264, "lowest_optical_vibration_at_Γ_in_cm⁻¹": 74, "highest_vibration_at_Γ_without_the_longitudinal_shift_in_cm⁻¹": 920, "highest_vibration_at_Γ_with_the_longitudinal_shift_in_cm⁻¹": 966}, "notes_on_the_results": {"notes": ["Electronic permittivity ε∞, with the ions held: 4.43 along b, and from 3.55 to 4.61 in the plane of a and c, with a mean of 4.20. Well below the gap and above the vibrations, the mean gives a refractive index of 2.048, and the birefringence is 0.264.", "Born charges in e, as means over directions, with their range over an element's sites: Na +1.18 to +1.19, Ti +4.55 to +4.99, O −2.69 to −1.96.", "Static permittivity, with the ions free and the cell held: 22.1 along b, and from 8.69 to 41.4 in the plane of a and c, with a mean of 24.0. Of the 19.8 that the ions add to the mean, 4.98 comes from the vibration at 75 cm⁻¹ (kinetic energy 87% Na), 2.13 from that at 443 cm⁻¹ (87% O and 13% Ti) and 2.11 from that at 212 cm⁻¹ (55% Na, 25% Ti and 20% O). The polar vibrations' mean frequency, weighted by what each adds and taken over inverse squares, is 132 cm⁻¹.", "Optical vibrations at Γ, without the longitudinal shift, run from 74 to 920 cm⁻¹, and number 69. The lowest one's kinetic energy is 90% Na, and the highest one's 82% O and 17% Ti. With the field that a long polar wave brings, the highest frequency in any direction is 966 cm⁻¹."]}, "run_times": {"this_calculation": ["Our DFT code, r²SCAN+D3 DFPT Γ-point phonons, permittivity and Born charges with their ground state (24 atoms, 36 k-points, 96-point k-mesh for the field's response in a reduced basis): 8.3 min on 16 vCPUs (AMD EPYC)."]}}